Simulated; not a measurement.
{"formula": "CaIn3Bi4", "space_group": "C2/m", "property": "surface energy and work function", "of": {"face": "(0 0 1)", "termination": "half a plane of In, with Bi at 1.17 Å beneath it as cut"}, "method": {"name": "r²SCAN+rVV10 on a slab", "program": "dft"}, "notes": ["The cut leaves half of one plane on each side, and a face that ends in a whole plane can have very different values.", "The cut breaks 22.8 In–Bi (3.48 to 3.60 Å) and 7.6 In–In (3.32 Å) bonds per nm², for the two new faces together.", "The slab is bare and stoichiometric. A learned potential (PET-OMat) chose its cut and starting positions, from which r²SCAN+rVV10 relaxed it.", "The values leave out spin–orbit coupling."], "caution": "Some of these results are doubtful; see the notes after them.", "values": {"surface_energy_J_per_m2": null, "work_function_eV": null}, "structure": {"cell": {"a": 11.103, "b": 4.735, "c": 9.865, "beta": 115.57}, "sites": [["Ca", "2a", 0, 0, 0], ["In", "2c", 0, 0, 0.5], ["In", "4i", 0.4972, 0, 0.2626], ["Bi", "4i", 0.245, 0, 0.3684], ["Bi", "4i", 0.2538, 0, 0.8818]], "relaxed_in": "r²SCAN+rVV10", "starting_structure": "a calculated one from the Alexandria database", "slab": {"atoms": 32, "thickness_A": 17.8, "surface_cell": {"a": 6.04, "b": 9.01, "gamma": 104.9}}}, "ground_state": {"method": "r²SCAN+rVV10", "program": "dft", "energy_above_hull_meV_per_atom": 101, "magnetic_order": "none"}, "notes_on_the_results": {"notes": ["More than 3.5 Å below the face, neighbouring atoms move 0.8 Å against each other as the slab relaxes, so it may no longer be a piece of this crystal. So its figures are unreliable, and none is given as a value."], "on_the_method": {"known_error": "None applies, since it gives no value."}}, "run_times": {"this_property": ["The learned potential PET-OMat, first guess at the structure, which DFT may not use (8 atoms): 7 s on 4 vCPUs (AMD EPYC).", "The learned potential PET-OMat, screening and relaxations of candidate slabs, 3 runs (at most 112 atoms): from 41 s (1 face) to 3.8 min (16 faces) on 16 vCPUs (AMD EPYC), summing to 5.3 min.", "r²SCAN+rVV10 relaxation in a fixed cell, 5 runs (cell with vacuum): from 40 s (16 atoms, 64 k-points, 5 steps) to 3.0 min (32 atoms, 24 k-points, 12 steps) on 16 vCPUs, summing to 8.7 min.", "r²SCAN+rVV10 single point, 10 runs: from 23 s (8 atoms, 936 k-points) to 4.1 min (48 atoms, 36 k-points, cell with vacuum) on 16 vCPUs, summing to 14 min.", "Together these used 7.5 vCPU-hours.", "These runs were for 5 cuts of its faces together."]}}